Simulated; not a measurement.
{"formula": "Fe8Co", "space_group": "I4/mmm", "property": "phonon spectrum", "method": {"name": "harmonic phonons by finite displacements in r²SCAN", "program": "The DFT code for the forces and phonopy 4.13 for the interpolation, with our own scripts for the force constants and sums", "known_error": "In our tests on crystals that r²SCAN makes magnetic metals, the highest optical frequency at Γ, without any longitudinal shift, was typically 4% from the measured one and at worst 19% (12 crystals), but it gave a stable ferromagnet (hcp Co) a large imaginary mode in two programs."}, "notes": ["The force constants are from frozen waves at 8 distinct wavevectors, on a superlattice that is at least 14 Å across.", "The electrons are smeared by 0.15 eV, which weakens any anomaly that comes from the Fermi surface.", "The sums over the modes are given whether or not the crystal survives to each temperature, and leave out anharmonicity, thermal expansion, the electrons' part and the spins' part.", "The k-points can move a metal's low modes far: in our tests a denser mesh raised one by half in one metal, and made a large imaginary one real in another.", "An instability that the Fermi surface causes between the calculated wavevectors could be missed, as could a weak one to a uniform strain.", "The Debye temperature is that of a Debye spectrum with the same mean frequency, and can lie far from the usual one, which rests on the sound waves.", "The dispersion's lines are in the reciprocal axes of the conventional cell, and run from Γ up to the wave that doubles the primitive cell. A point with * is interpolated, which is least sure for the lowest branches, and can make a real mode imaginary.", "Wavevectors q are in the reciprocal axes of the conventional cell. After ≡ comes the shortest equivalent one.", "The remaining notes are on the crystal's structure and ground state.", "r²SCAN puts the magnetic metals Cr, Fe and Co too low in energy beside many of their compounds, so one that has been made can seem unstable, most of all where that element is among its competing phases.", "r²SCAN can give a metal moments that are too large, or that the real one lacks, and can choose the wrong order."], "structure": {"cell": {"a": 8.588, "c": 2.843}, "sites": [["Fe", "8h", 0.3355, 0.3355, 0], ["Fe", "8i", 0.3344, 0, 0], ["Co", "2a", 0, 0, 0]], "relaxed_in": "r²SCAN", "starting_structure": "a calculated one from the Alexandria database"}, "values": {"has_imaginary_modes": false, "highest_frequency_cm-1": 312, "optical_frequencies_at_gamma_cm-1": [130, 143, 143, 147, 183, 187, 193, 193, 244, 247, 247, 248, 251, 252, 252, 255, 261, 270, 270, 277, 280, 282, 282, 297], "frequencies_at_zone_boundary_cm-1": {"q = (1/2, 1/2, 0)": [66, 74, 91, 100, 153, 157, 165, 177, 184, 191, 195, 202, 208, 209, 210, 232, 258, 267, 270, 271, 274, 279, 281, 282, 296, 308, 309], "q = (0, 0, 1) ≡ (1, 0, 0)": [127, 132, 135, 135, 136, 137, 137, 143, 189, 189, 196, 200, 204, 208, 208, 221, 236, 240, 255, 255, 297, 297, 298, 298, 310, 310, 312], "q = (1/2, 0, 1/2)": [165, 174, 177, 179, 181, 188, 192, 208, 208, 210, 216, 218, 224, 227, 231, 234, 237, 237, 273, 275, 276, 278, 293, 295, 296, 302, 309]}, "dispersion_cm-1": {"(ζ, 0, 0)": {"ζ = 0": [0, 0, 0, 130, 143, 143, 147, 183, 187, 193, 193, 244, 247, 247, 248, 251, 252, 252, 255, 261, 270, 270, 277, 280, 282, 282, 297], "ζ = 1/2*": [67, 69, 104, 122, 131, 152, 152, 170, 177, 196, 197, 218, 222, 226, 229, 233, 233, 251, 252, 260, 286, 286, 289, 295, 300, 300, 304], "ζ = 1": [127, 132, 135, 135, 136, 137, 137, 143, 189, 189, 196, 200, 204, 208, 208, 221, 236, 240, 255, 255, 297, 297, 298, 298, 310, 310, 312]}, "(ζ, ζ, 0)": {"ζ = 0": [0, 0, 0, 130, 143, 143, 147, 183, 187, 193, 193, 244, 247, 247, 248, 251, 252, 252, 255, 261, 270, 270, 277, 280, 282, 282, 297], "ζ = 1/4*": [32, 48, 80, 108, 144, 149, 159, 162, 191, 198, 217, 217, 221, 224, 227, 228, 259, 266, 266, 268, 270, 273, 279, 281, 296, 298, 300], "ζ = 1/2": [66, 74, 91, 100, 153, 157, 165, 177, 184, 191, 195, 202, 208, 209, 210, 232, 258, 267, 270, 271, 274, 279, 281, 282, 296, 308, 309]}, "(0, 0, ζ)": {"ζ = 0": [0, 0, 0, 130, 143, 143, 147, 183, 187, 193, 193, 244, 247, 247, 248, 251, 252, 252, 255, 261, 270, 270, 277, 280, 282, 282, 297], "ζ = 1/2*": [170, 170, 171, 182, 191, 198, 198, 200, 200, 202, 214, 225, 228, 228, 233, 237, 237, 238, 261, 281, 284, 284, 284, 296, 296, 302, 305], "ζ = 1": [127, 132, 135, 135, 136, 137, 137, 143, 189, 189, 196, 200, 204, 208, 208, 221, 236, 240, 255, 255, 297, 297, 298, 298, 310, 310, 312]}}, "density_of_states": {"bin_width_cm-1": 20, "percent_of_modes": [0, 0, 1, 1, 2, 2, 3, 5, 9, 12, 10, 13, 10, 9, 17, 6]}, "mean_frequency_cm-1": 222, "mean_frequency_by_element_cm-1": {"Fe": 222, "Co": 225}, "debye_temperature_of_the_mean_frequency_K": 427, "widest_gap_cm-1": 0, "zero_point_energy_meV_per_atom": 41.4, "vibrational_free_energy_meV_per_atom": {"50 K": 41, "100 K": 40, "200 K": 28, "298 K": 6, "600 K": -103, "1000 K": -305}, "vibrational_entropy_J_per_K_mol_atoms": {"50 K": 1.0, "100 K": 5.7, "200 K": 17.0, "298 K": 25.5, "600 K": 42.1, "1000 K": 54.6}, "isochoric_heat_capacity_J_per_K_mol_atoms": {"50 K": 2.9, "100 K": 11.6, "200 K": 20.1, "298 K": 22.6, "600 K": 24.3, "1000 K": 24.7}, "isochoric_specific_heat_at_298_K_J_per_g_K": 0.402, "mean_on_site_force_constant_N_per_m": {"Fe": 174, "Co": 186}, "rms_displacement_along_one_axis_at_298_K_Å": {"Fe": 0.067, "Co": 0.064}, "rms_displacement_along_one_axis_at_0_K_Å": {"Fe": 0.039, "Co": 0.038}, "rms_displacement_by_axis_at_298_K_Å": {"Fe": {"c": 0.068, "perpendicular to c": 0.067}, "Co": {"c": 0.064, "perpendicular to c": 0.064}}}, "ground_state": {"method": "r²SCAN", "program": "dft", "energy_above_hull_meV_per_atom": 2, "magnetic_order": "ferromagnetic"}, "notes_on_the_results": {"notes": ["The zone's boundary is listed only where a wave doubles the cell. The softest mode there has 79% of its kinetic energy on Fe and 21% on Co, and moves the atoms mostly perpendicular to c.", "The spectrum has no gap wider than 6 cm⁻¹.", "The forces are those of its calculated ferromagnetic order at 0 K."]}, "run_times": {"this_property": ["r²SCAN single point (9 atoms, 768 k-points, spin-polarised): 49 s on 4 vCPUs (Intel Xeon).", "r²SCAN single point, 44 runs (spin-polarised): from 28 s (9 atoms, 768 k-points) to 46 min (54 atoms, 128 k-points) on 16 vCPUs, summing to 8.1 h.", "phonopy, phonon spectrum and thermal properties from given force constants (9 atoms): 2 s on 4 vCPUs (AMD EPYC).", "phonopy, phonon density of states from given force constants (9 atoms): 1 s on 4 vCPUs (AMD EPYC).", "phonopy, phonon dispersion from given force constants (9 atoms): 1 s on 4 vCPUs (AMD EPYC).", "Together these used 130 vCPU-hours."]}}